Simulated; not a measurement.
{"formula": "CaAg2GeSe4", "space_group": "Pmn2_1", "property": "spin–orbit splittings at the band edges", "method": {"name": "r²SCAN with spin–orbit coupling", "program": "dft", "known_error": "In our tests on 11 semiconductors with no atom heavier than tellurium, r²SCAN's split-off energies were typically 5% under the measured ones (in Carrier and Wei, arXiv:cond-mat/0403409), while its gaps are usually too narrow, and its spin splittings have had only one test against measurement (Sakano et al., arXiv:1205.3005)."}, "notes": ["The bands, and so the gap, were made self-consistent with spin–orbit coupling, with no atom moved.", "The remaining notes are on the crystal's structure and ground state.", "r²SCAN+rVV10 puts Cu's and Ag's filled d levels too high, so such a compound's gap is typically 0.6 to 1.1 eV too narrow, and can close."], "structure": {"cell": {"a": 8.954, "b": 7.147, "c": 6.725}, "sites": [["Ag", "4b", 0.2394, 0.2105, 0], ["Ca", "2a", 0, 0.3252, 0.442], ["Ge", "2a", 0, 0.6926, 0.988], ["Se", "2a", 0, 0.3779, 0.8753], ["Se", "2a", 0, 0.7106, 0.3391], ["Se", "4b", 0.215, 0.8502, 0.8775]], "relaxed_in": "r²SCAN+rVV10", "starting_structure": "a calculated one from the Alexandria database"}, "values": {"r²SCAN_gap_without_the_coupling_eV": 1.35, "r²SCAN_gap_with_the_coupling_eV": 1.32, "valence_top_at": "Γ", "conduction_bottom_at": "Γ", "valence_spin_splitting_meV": 0, "valence_spin_splitting_coefficient_α_eV_Å": 0.1, "conduction_spin_splitting_meV": 0, "conduction_spin_splitting_coefficient_α_eV_Å": 0.05}, "ground_state": {"method": "r²SCAN+rVV10", "program": "dft", "energy_above_hull_meV_per_atom": 79, "magnetic_order": "none"}, "notes_on_the_results": {"notes": ["Without the coupling, neither edge is a threefold level that lies clear of the other bands, so no split-off energy is given.", "Spins at the valence edge: the band's two branches lie within 1 meV of each other. Near Γ they part by 2αk, with a linear coefficient α of 0.10 eV Å along [1 0 0], 0.08 along [0 1 0], and next to nothing at right angles to both. The spins circle round the point at right angles to k, in Rashba's pattern. Their component along any one axis makes up at most 65% of their squared length, with each direction of k weighted by its splitting squared. But the spin–orbit field that splits the branches keeps less to one axis than the spins do, since they follow it more fully along some axes than along others. The field's share, which is the largest α² over the sum of α² along α's three principal axes, is 58%, and counts as the overall share. Rashba's pattern makes up 98% of the spins' squared length, with the same weights.", "Spins at the conduction edge: the band's two branches lie within 1 meV of each other. Near Γ they part by 2αk, with a linear coefficient α of 0.05 eV Å across [0 0 1] and next to nothing along it. The spins circle round the point at right angles to k, in Rashba's pattern. Their component along any one axis makes up at most 56% of their squared length, with each direction of k weighted by its splitting squared. Rashba's pattern makes up 100% of the spins' squared length, with the same weights."]}, "run_times": {"this_property": ["r²SCAN single point, 2 runs (16 atoms): 17 s (24 k-points) and 37 s (96 k-points) on 4 vCPUs (AMD EPYC).", "r²SCAN single point with band energies (16 atoms, 24 k-points, bands at 54 k-points): 17 s on 16 vCPUs (AMD EPYC).", "r²SCAN single point with band energies (16 atoms, 24 k-points, bands at 16 k-points): 35 s on 4 vCPUs (AMD EPYC).", "r²SCAN+SOC single point with band energies (16 atoms, 24 k-points, with a search for the band edges over many further k-points): 1.8 min on 16 vCPUs (AMD EPYC).", "Together these used 40 vCPU-minutes."]}}